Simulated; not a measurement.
{"title": "Co-reactant's ligand exchange, on α-cristobalite SiO₂(101) with 4.9 single silanols per nm²: first HfBr₄ binds at O–H and loses Br as HBr; and in this step NH₃ replaces the grafted group's Br with NH₂, releasing HBr", "sort": "co-reactant's ligand exchange", "process": "Steps of this sort occur in a co-reactant's half-cycle of atomic layer deposition. These molecules and this surface are one of many combinations that were calculated for comparison, and need not be a working process.", "equation": "O–HfBr₃* + NH₃ → O–HfBr₂(NH₂)* + HBr", "notation": "A star marks what is bound to the surface. The atoms before a grafted atom count the surface's hydrogens that its ligands have taken, and it may be bonded to more.", "surface": "α-cristobalite SiO₂(101) with 4.9 single silanols per nm², carrying the product of O–H* + HfBr₄ → O–HfBr₃* + HBr. Its Hf atom is bonded to one O and one OH of the face's own", "molecules": ["HfBr₄, hafnium tetrabromide", "NH₃, ammonia", "HBr, hydrogen bromide"], "series": [{"series": "on α-cristobalite SiO₂(101) with 4.9 single silanols per nm²: first MBr₄ binds at O–H and loses Br as HBr; and in this step NH₃ replaces the grafted group's Br with NH₂, releasing HBr", "what_changes": "the central atom M", "here": "Hf"}, {"series": "on α-cristobalite SiO₂(101) with 4.9 single silanols per nm²: first HfL₄ binds at O–H and loses L as HL; and in this step NH₃ replaces the grafted group's L with NH₂, releasing HL", "what_changes": "the ligand L", "here": "Br"}, {"series": "on α-cristobalite SiO₂(101) with 4.9 single silanols per nm²: first HfBr₄ binds at O–H and loses Br as HBr; and in this step HY replaces the grafted group's Br with Y, releasing HBr", "what_changes": "the molecule HY", "here": "NH₃"}], "method": {"slab": "The slab was cut from the bulk crystal, with two sheets of tetrahedra. Its lowest layers are held at the bulk's places, and their cut bonds are capped with H. Its top was annealed with the learned potential PET-MAD-S 1.6, and r²SCAN+rVV10 then chose among several forms. The cell has r²SCAN+rVV10's own lattice constants. For this record DFT relaxed all but the 40 held atoms of the slab's 115 (HfSi₃₂H₁₅O₆₄Br₃), in a periodic cell of 12.86 by 12.86 Å at 99° (1.63 nm²) that is 27.5 Å high.", "dft": "Plane-wave PAW DFT in our DFT code, with a cutoff of 540 eV (around which the plane waves fade out), the Γ point alone, Gaussian smearing of 0.01 eV and a dipole correction. Each gas is one molecule in a box, at the same cutoff. Structures were converged on r²SCAN+rVV10's own forces, to 0.03 eV/Å unless a doubt says otherwise, by our optimiser, in which a learned potential only chooses the next point. Each energy is then a single point with a search for lower electronic states, magnetic ones included. The values in HSE06-D3(BJ), rev-vdW-DF2, RPBE and ωB97M-V are such single points on r²SCAN+rVV10's structures, and not those methods' own minima or saddles. RPBE has no dispersion term, so can put a state that dispersion binds, as it does a large adsorbed molecule, far too high.", "search": "Paths were searched with the potential PET-MAD (PET-MAD-S 1.6, learned from r²SCAN without spin), with D3(BJ) added. From 8 choices of reacting atoms it relaxed 197 poses with the bonds half made, tried to climb from 20 of them to saddles, and drove the bonds from 20 other starts, and found 11 paths, repeats included. The choices were of these sorts: at the grafted Hf, with the molecule's hydrogen going straight to the Br; at the grafted Hf, with the molecule's proton passed on by an OH bonded to one Si; at the grafted Hf, with the molecule's proton passed on by an OH bonded to one Hf and one Si. A second learned potential made 137 further searches for saddles and relaxed 200 poses of the adsorbed gas. 6 of the lowest paths were then tried in DFT. The record gives one that runs downhill from the gas if there is one, and otherwise the lowest, preferring those without side reactions. Each saddle has a negative curvature in DFT, and was followed down on both sides. A lower path, or another reaction altogether, may exist. Any barrier between the gas and the path's start wasn't searched for in DFT.", "zero_point_terms": "They are harmonic, from the vibrations of 14 atoms at and around the reacting bonds, with all the others held. Each is for r²SCAN+rVV10's own states, and needn't suit a method whose value is between others.", "warnings": "The optimiser's points go through the program's interface for dynamics, which can warn of a trajectory's energy whenever the search jumps to an unrelated structure. A real change of electronic state at a given structure shows against its single point, and is then listed as a doubt."}, "known_errors": ["This sort of step missed our check against measurements. Against 4 measured apparent activation energies, of silanes with silica's OH and of water with Al–CH₃, with zero-point terms added, r²SCAN+rVV10 was off by 0.27 eV on average (31% of their mean size), and too low in 2. On the same structures the error was 0.26 eV (30%) in HSE06-D3(BJ), 0.28 eV (33%) in rev-vdW-DF2, 0.48 eV (56%) in RPBE. Of 5 differences over 0.3 eV between those cases, r²SCAN+rVV10 had the right sign in 3, and was off by 0.45 eV (55%) on average. One reference was measured in supercritical CO₂, and one is our slope through two measured rates. No barrier of a metal precursor, or on a nitride, was checked. As a rough test of energies, one molecule's ligand exchanges in r²SCAN+rVV10 released this share of a whole cycle's measured heat, which includes the film's condensation: 72% for Al₂O₃.", "In 97 random steps of this kind, searched with one potential, a second search with twice the tries found a path more than 0.1 eV lower, or one with no barrier, in 16, where barriers averaged 0.9 eV. Three slower ones hadn't ended, and neither search can find a mechanism that wasn't among its routes.", "On our structures, mostly of non-metals, VASP's single points repeated 133 of r²SCAN+rVV10's barriers to 0.008 eV on average (1% of their mean size), and 159 reaction energies to 0.012 eV (1%). A finer k-mesh moved such values by under 0.01 eV on average (under 1%), and by 0.17 eV at most.", "Energies are electronic ones, extrapolated to no smearing, with no zero-point, thermal or entropy terms and no spin–orbit coupling. They hold for this slab and coverage, and the slab's size wasn't varied for this case."], "reacting_bonds": {"site_and_mechanism": "at the grafted Hf, with the molecule's proton passed on by an OH bonded to one Si", "bonds_to_form": ["Hf112–N116", "H117–O97", "H101–Br114"], "bonds_to_break": ["N116–H117", "O97–H101"], "bonds_free_to_break_or_stay": ["Hf112–Br114"]}, "outcome": "One saddle was found on the path. The path's largest rise is from the path's start to the products apart.", "values": [{"quantity": "barrier", "definition": "The energy of the saddle less that of the path's start.", "eV": {"r²SCAN+rVV10": 1.88, "HSE06-D3(BJ)": 1.9, "rev-vdW-DF2": 1.75, "RPBE": 1.84, "ωB97M-V": 2.11}, "agreement": "The slab's 4 methods with dispersion span 0.36 eV, or 19% of r²SCAN+rVV10's value.", "zero_point_term_to_add_eV": {"r²SCAN+rVV10": -0.26}}, {"quantity": "saddle's energy from the gas", "definition": "The energy of the saddle less that of the reactants apart. It's negative where the saddle lies below the gas's level.", "eV": {"r²SCAN+rVV10": 0.64, "HSE06-D3(BJ)": 0.69, "rev-vdW-DF2": 0.61, "RPBE": 1.11, "ωB97M-V": 0.87}, "agreement": "The slab's 4 methods with dispersion agree on the sign, and span 0.26 eV, or 41% of r²SCAN+rVV10's value. RPBE, without dispersion, has the same sign as r²SCAN+rVV10.", "zero_point_term_to_add_eV": {"r²SCAN+rVV10": -0.13}}, {"quantity": "reverse barrier", "definition": "The energy of the saddle less that of the path's end.", "eV": {"r²SCAN+rVV10": 0.26, "HSE06-D3(BJ)": 0.31, "rev-vdW-DF2": 0.27, "RPBE": 0.47, "ωB97M-V": 0.37}, "agreement": "The slab's 4 methods with dispersion span 0.11 eV, or 42% of r²SCAN+rVV10's value.", "zero_point_term_to_add_eV": {"r²SCAN+rVV10": -0.07}}, {"quantity": "largest rise", "definition": "Each method's own largest rise from one state to a later one, between the reactants and the products, among the states that it calculated. In r²SCAN+rVV10 it's from the path's start to the products apart.", "eV": {"r²SCAN+rVV10": 2.17, "HSE06-D3(BJ)": 2.19, "rev-vdW-DF2": 2.0, "RPBE": 1.84, "ωB97M-V": 2.17}, "agreement": "The slab's 4 methods with dispersion span 0.19 eV, or 9% of r²SCAN+rVV10's value.", "zero_point_term_to_add_eV": {"r²SCAN+rVV10": -0.23}}, {"quantity": "adsorption energy", "definition": "The energy of the path's start less that of the reactants apart. It's negative where the gas binds, before it reacts. Only places near the reacting sites were searched.", "eV": {"r²SCAN+rVV10": -1.24, "HSE06-D3(BJ)": -1.21, "rev-vdW-DF2": -1.14, "RPBE": -0.74, "ωB97M-V": -1.24}, "agreement": "The slab's 4 methods with dispersion agree on the sign, and span 0.10 eV, or 8% of r²SCAN+rVV10's value. RPBE, without dispersion, has the same sign as r²SCAN+rVV10.", "zero_point_term_to_add_eV": {"r²SCAN+rVV10": 0.14}}, {"quantity": "reaction energy", "definition": "The energy of the products apart less that of the reactants apart. It's negative where the step releases energy. The surface after was relaxed from this path's end, and may not be in its lowest form.", "eV": {"r²SCAN+rVV10": 0.93, "HSE06-D3(BJ)": 0.98, "rev-vdW-DF2": 0.86, "RPBE": 0.87, "ωB97M-V": 0.92}, "agreement": "The slab's 4 methods with dispersion agree on the sign, and span 0.12 eV, or 13% of r²SCAN+rVV10's value. RPBE, without dispersion, has the same sign as r²SCAN+rVV10.", "zero_point_term_to_add_eV": {"r²SCAN+rVV10": -0.1}}, {"quantity": "reaction energy to the lowest product found", "definition": "The same equation's energy, to the lowest product of a separate search over sites and conformers, which a learned potential proposed and DFT relaxed. No path to that product was calculated. This case's series take this value. Its route or site, before it relaxed: at the grafted Hf, with the molecule's hydrogen going straight to the Br. In it Hf112 is bonded to O98, N116, O105, Br113 and Br114; N116 is bonded to H119, H118 and Hf112.", "eV": {"r²SCAN+rVV10": 0.81, "HSE06-D3(BJ)": 0.85, "rev-vdW-DF2": 0.75, "RPBE": 0.66, "ωB97M-V": 0.8}, "agreement": "The slab's 4 methods with dispersion agree on the sign, and span 0.10 eV, or 12% of r²SCAN+rVV10's value. RPBE, without dispersion, has the same sign as r²SCAN+rVV10."}, {"quantity": "reaction energy before anything leaves", "definition": "The energy of the path's end less that of the reactants apart.", "eV": {"r²SCAN+rVV10": 0.39, "HSE06-D3(BJ)": 0.39, "rev-vdW-DF2": 0.34, "RPBE": 0.64, "ωB97M-V": 0.5}, "agreement": "The slab's 4 methods with dispersion agree on the sign, and span 0.16 eV, or 41% of r²SCAN+rVV10's value. RPBE, without dispersion, has the same sign as r²SCAN+rVV10.", "zero_point_term_to_add_eV": {"r²SCAN+rVV10": -0.06}}, {"quantity": "desorption energy of what leaves", "definition": "The energy of the products apart less that of the path's end. It includes the surface's relaxation afterwards, and no barrier to it was searched for.", "eV": {"r²SCAN+rVV10": 0.54, "HSE06-D3(BJ)": 0.59, "rev-vdW-DF2": 0.52, "RPBE": 0.23, "ωB97M-V": 0.43}, "agreement": "The slab's 4 methods with dispersion agree on the sign, and span 0.16 eV, or 30% of r²SCAN+rVV10's value. RPBE, without dispersion, has the same sign as r²SCAN+rVV10.", "zero_point_term_to_add_eV": {"r²SCAN+rVV10": -0.04}}], "rate_constants": {"about": "log₁₀ of rates in s⁻¹ over one saddle at one site, by harmonic transition-state theory. Each takes its method's energies, and r²SCAN+rVV10's quantum vibrations of the atoms that the zero-point terms cover, with those under 50 cm⁻¹ raised to that. The spread is that of the methods with dispersion. It isn't the whole error, since tunnelling, other paths, anharmonic motion and the other atoms' entropy are left out. None is given where a barrier is too low for the theory, or from a molecule that the method binds by under 3kT. They haven't been checked against measurements, and aren't rates of growth or etching.", "tables": [{"of": "From the gas over the saddle. It's for a free site and an ideal gas at 1 Torr, and holds while adsorbed molecules mostly desorb again. None is given where they would mostly fill the site. The products lie above this saddle, so the whole step can be far slower.", "rates": [{"celsius": 300, "log10_per_second": {"r²SCAN+rVV10": -2.8, "HSE06-D3(BJ)": -3.3, "rev-vdW-DF2": -2.5, "RPBE": -6.9, "ωB97M-V": -4.8}, "spread_in_decades": 2.3}, {"celsius": 400, "log10_per_second": {"r²SCAN+rVV10": -2.2, "HSE06-D3(BJ)": -2.6, "rev-vdW-DF2": -1.9, "RPBE": -5.7, "ωB97M-V": -3.9}, "spread_in_decades": 2.0}]}, {"of": "From the path's start over the saddle. The molecule can desorb instead, so this doesn't rank gases by how readily they react. The products lie above this saddle, so the whole step can be far slower.", "rates": [{"celsius": 100, "log10_per_second": {"r²SCAN+rVV10": -9.4, "HSE06-D3(BJ)": -9.7, "rev-vdW-DF2": -7.6, "RPBE": -8.9, "ωB97M-V": -12.5}, "spread_in_decades": 4.9}, {"celsius": 200, "log10_per_second": {"r²SCAN+rVV10": -4.8, "HSE06-D3(BJ)": -5.0, "rev-vdW-DF2": -3.4, "RPBE": -4.4, "ωB97M-V": -7.3}, "spread_in_decades": 3.9}, {"celsius": 300, "log10_per_second": {"r²SCAN+rVV10": -1.8, "HSE06-D3(BJ)": -2.0, "rev-vdW-DF2": -0.6, "RPBE": -1.5, "ωB97M-V": -3.8}, "spread_in_decades": 3.2}, {"celsius": 400, "log10_per_second": {"r²SCAN+rVV10": 0.3, "HSE06-D3(BJ)": 0.1, "rev-vdW-DF2": 1.3, "RPBE": 0.6, "ωB97M-V": -1.4}, "spread_in_decades": 2.7}]}, {"of": "Backwards from the path's end over the saddle. The molecule can desorb instead, so this doesn't rank gases by how readily they react.", "rates": [{"celsius": 100, "log10_per_second": {"r²SCAN+rVV10": 9.7, "HSE06-D3(BJ)": 9.0, "rev-vdW-DF2": 9.5, "RPBE": 6.8, "ωB97M-V": 8.1}, "spread_in_decades": 1.6}, {"celsius": 200, "log10_per_second": {"r²SCAN+rVV10": 10.2, "HSE06-D3(BJ)": 9.6, "rev-vdW-DF2": 10.0, "RPBE": 7.9, "ωB97M-V": 8.9}, "spread_in_decades": 1.3}, {"celsius": 300, "log10_per_second": {"r²SCAN+rVV10": 10.5, "HSE06-D3(BJ)": 10.0, "rev-vdW-DF2": 10.4, "RPBE": 8.6, "ωB97M-V": 9.4}, "spread_in_decades": 1.1}, {"celsius": 400, "log10_per_second": {"r²SCAN+rVV10": 10.7, "HSE06-D3(BJ)": 10.3, "rev-vdW-DF2": 10.6, "RPBE": 9.1, "ωB97M-V": 9.8}, "spread_in_decades": 0.9}]}]}, "states": {"about": "All of these are r²SCAN+rVV10's, unless a key names another method. An atom's number is its place in the cell, and a bonded neighbour is any atom within about 1.3 times the sum of the covalent radii, which at a saddle can be a mere contact. Energies count from the surface before the step, with any arriving gas far away. An imaginary wavenumber is from DFT's curvature along a direction that the optimiser's model gave, so its size is a lower limit. Stiff vibrations are the harmonic ones above 1300 cm⁻¹, of the atoms around the reacting bonds alone. A slab's gap and edges are those of the whole thin slab at its k-points, surface states and underside included, so they aren't the material's own. Where a molecule has no bound empty level, its LUMO is a state of its box. The dipole is the whole cell's, and is positive where its positive end is on top.", "in_order": [{"state": "the surface before the step", "is": "a minimum", "lengths_Å": {"H101–Br114": 2.66, "O97–H101": 0.96, "Hf112–Br114": 2.51}, "stiff_vibrations_per_cm": [3547, 3787], "bonded_neighbours_Å": {"O97": "H101 0.96, Si73 1.63", "H101": "O97 0.96", "Hf112": "O98 1.92, O105 2.35, Br113 2.48, Br114 2.51, Br115 2.54", "Br114": "Hf112 2.51"}, "bader_charges_e": {"O97": -1.46, "H101": 0.62, "Hf112": 2.44, "Br114": -0.6}, "gap_eV": {"r²SCAN+rVV10": 4.51, "HSE06-D3(BJ)": 5.34}, "band_edges_from_the_vacuum_eV": {"r²SCAN+rVV10": {"highest_filled": -7.58, "lowest_empty": -3.07}, "HSE06-D3(BJ)": {"highest_filled": -8.09, "lowest_empty": -2.74}}, "dipole_e_Å": -0.45}, {"state": "the arriving gas", "is": "a molecule of NH₃", "lengths_Å": {"N116–H117": 1.01}, "stiff_vibrations_per_cm": [1670, 1671, 3475, 3592, 3594], "bonded_neighbours_Å": {"N116": "H119 1.01, H117 1.01, H118 1.01", "H117": "N116 1.01"}, "bader_charges_e": {"N116": -1.05, "H117": 0.35}, "homo_lumo_gap_eV": {"r²SCAN+rVV10": 6.23, "HSE06-D3(BJ)": 6.76}}, {"state": "the path's start", "is": "a minimum", "energy_eV": -1.24, "lengths_Å": {"Hf112–N116": 2.32, "H117–O97": 1.91, "H101–Br114": 3.83, "N116–H117": 1.02, "O97–H101": 0.97, "Hf112–Br114": 2.62}, "stiff_vibrations_per_cm": [1639, 1666, 3333, 3494, 3554, 3588, 3732], "bonded_neighbours_Å": {"O97": "H101 0.97, Si73 1.63", "H101": "O97 0.97", "Hf112": "O98 1.97, O105 2.38, N116 2.32, Br113 2.49, Br115 2.57, Br114 2.62", "Br114": "Hf112 2.62", "N116": "H118 1.02, H119 1.02, H117 1.02, Hf112 2.32", "H117": "N116 1.02"}, "bader_charges_e": {"O97": -1.46, "H101": 0.64, "Hf112": 2.51, "Br114": -0.66, "N116": -1.19, "H117": 0.46, "sum over the atoms from the gas": 0.09}, "gap_eV": {"r²SCAN+rVV10": 4.5, "HSE06-D3(BJ)": 5.39}, "dipole_e_Å": -0.62}, {"state": "the saddle", "is": "a saddle", "energy_eV": 0.64, "lengths_Å": {"Hf112–N116": 2.11, "H117–O97": 1.09, "H101–Br114": 1.53, "N116–H117": 1.48, "O97–H101": 1.52, "Hf112–Br114": 4.23}, "angles_deg": {"H117–N116–Hf112": 124, "Br114–Hf112–N116": 51, "N116–H117–O97": 166, "H101–O97–H117": 90, "O97–H101–Br114": 161, "Hf112–Br114–H101": 77}, "imaginary_wavenumber_per_cm": 196, "stiff_vibrations_per_cm": [1502, 1547, 1838, 3126, 3430, 3502], "bonded_neighbours_Å": {"O97": "H117 1.09, Si73 1.62", "H101": "Br114 1.53", "Hf112": "O98 1.90, O105 2.31, N116 2.11, Br113 2.50, Br115 2.57", "Br114": "H101 1.53", "N116": "H118 1.02, H119 1.02, Hf112 2.11", "H117": "O97 1.09"}, "bader_charges_e": {"O97": -1.48, "H101": 0.37, "Hf112": 2.52, "Br114": -0.37, "N116": -1.31, "H117": 0.62}, "gap_eV": {"r²SCAN+rVV10": 4.66, "HSE06-D3(BJ)": 5.55}, "dipole_e_Å": -0.37}, {"state": "the path's end", "is": "a minimum", "energy_eV": 0.39, "lengths_Å": {"Hf112–N116": 2.05, "H117–O97": 0.98, "H101–Br114": 1.49, "N116–H117": 1.91, "O97–H101": 3.5, "Hf112–Br114": 4.64}, "stiff_vibrations_per_cm": [1553, 1836, 3342, 3345, 3464, 3561], "bonded_neighbours_Å": {"O97": "H117 0.98, Si73 1.61", "H101": "Br114 1.49", "Hf112": "O98 1.93, O105 2.34, N116 2.05, Br113 2.49, Br115 2.55", "Br114": "H101 1.49", "N116": "H119 1.01, H118 1.02, Hf112 2.05", "H117": "O97 0.98"}, "bader_charges_e": {"O97": -1.51, "H101": 0.32, "Hf112": 2.51, "Br114": -0.33, "N116": -1.35, "H117": 0.64}, "gap_eV": {"r²SCAN+rVV10": 4.87, "HSE06-D3(BJ)": 5.8}, "dipole_e_Å": -0.35}, {"state": "the surface after the step", "is": "a minimum", "lengths_Å": {"Hf112–N116": 2.06, "H117–O97": 0.98, "N116–H117": 1.95}, "stiff_vibrations_per_cm": [1549, 3382, 3481, 3483, 3567], "bonded_neighbours_Å": {"O97": "H117 0.98, Si73 1.63", "Hf112": "O98 1.93, O105 2.33, N116 2.06, Br113 2.49, Br115 2.55", "N116": "H119 1.01, H118 1.02, Hf112 2.06", "H117": "O97 0.98"}, "bader_charges_e": {"O97": -1.5, "Hf112": 2.5, "N116": -1.34, "H117": 0.64}, "gap_eV": {"r²SCAN+rVV10": 4.88, "HSE06-D3(BJ)": 5.79}, "band_edges_from_the_vacuum_eV": {"r²SCAN+rVV10": {"highest_filled": -7.36, "lowest_empty": -2.48}, "HSE06-D3(BJ)": {"highest_filled": -7.93, "lowest_empty": -2.14}}, "dipole_e_Å": -0.22}, {"state": "the leaving gas", "is": "a molecule of HBr", "lengths_Å": {"H101–Br114": 1.42}, "stiff_vibrations_per_cm": [2637], "bonded_neighbours_Å": {"H101": "Br114 1.42", "Br114": "H101 1.42"}, "bader_charges_e": {"H101": 0.13, "Br114": -0.13}, "homo_lumo_gap_eV": {"r²SCAN+rVV10": 6.8, "HSE06-D3(BJ)": 7.32}}]}, "structures": {"about": "Positions in Å of the reacting groups and the atoms that hold them, with the vacuum along +z. The slab is periodic in its plane, so two bonded atoms may be printed a cell apart. The minima and saddles are r²SCAN+rVV10's.", "the path's start": "Si73 4.95 7.47 12.35; O97 5.13 8.06 13.86; O98 1.72 11.25 13.87; H101 6.02 8.18 14.21; O105 4.66 11.56 14.13; Hf112 2.77 11.28 15.53; Br113 0.90 10.99 17.16; Br114 4.82 10.54 16.98; Br115 3.15 13.78 16.00; N116 2.73 8.97 15.28; H117 3.55 8.61 14.79; H118 2.75 8.56 16.21; H119 1.90 8.62 14.81", "the saddle": "Si73 4.90 7.47 12.43; O97 5.01 8.17 13.89; O98 1.55 11.28 13.74; H101 6.00 8.85 14.82; O105 4.66 11.54 14.18; Hf112 2.66 11.28 15.29; Br113 0.90 10.97 17.04; Br114 6.56 9.77 15.91; Br115 3.36 13.59 16.16; N116 3.29 9.27 15.42; H117 4.18 8.62 14.42; H118 3.84 9.04 16.25; H119 2.46 8.68 15.48", "the path's end": "Si73 4.92 7.42 12.39; O97 5.12 7.98 13.89; O98 1.73 11.19 13.79; H101 7.91 9.62 15.21; O105 4.76 11.63 14.21; Hf112 2.78 11.30 15.41; Br113 0.93 10.78 17.01; Br114 7.35 10.74 16.01; Br115 3.32 13.64 16.24; N116 3.85 9.61 15.84; H117 4.48 8.52 14.40; H118 4.86 9.63 16.02; H119 3.45 8.94 16.48"}, "run_times": ["search for the lowest product with the learned potential PET-MAD and D3(BJ), 2 runs (117 to 119 atoms): 218 to 483 s each on 16 vCPUs (Intel Xeon).", "first guesses at the step's saddles with the learned potential PET-MAD and D3(BJ), 2 runs (117 to 119 atoms): 274 to 377 s each on 16 vCPUs (AMD EPYC).", "relaxations with a learned potential, and not DFT, 3 runs (115 to 119 atoms): 34 to 66 s each on one shared H100.", "checks of the proposed structures with the learned potential PET-MAD and D3(BJ), 3 runs (117 to 119 atoms): 22 to 225 s each on 8 vCPUs (AMD EPYC, Intel Xeon).", "r²SCAN+rVV10 relaxation in our DFT code, with the learned potential PET-MAD choosing the steps, 15 runs (112 to 119 atoms): 25 to 78 s each on 16 vCPUs (AMD EPYC, Intel Xeon).", "r²SCAN+rVV10 single point in our DFT code, with a search for lower electronic states, 18 runs (112 to 119 atoms): 40 to 230 s each on 16 vCPUs (AMD EPYC, Intel Xeon).", "r²SCAN+rVV10 relaxation of a molecule in our DFT code, with the learned potential PET-MAD choosing the steps, 3 runs (2 to 5 atoms): 14 to 48 s each on 8 vCPUs (AMD EPYC, Intel Xeon).", "r²SCAN+rVV10 single point of a molecule in our DFT code, with a search for lower electronic states, 3 runs (2 to 5 atoms): 18 to 39 s each on 8 vCPUs (AMD EPYC).", "search for the step's paths with the learned potential PET-MAD and D3(BJ) (119 atoms): 3,622 s on 16 vCPUs (AMD EPYC).", "searches for saddles and their ends with a learned potential, and not DFT, 3 runs (119 atoms): 31 to 473 s each on one shared H100.", "turning groups about their bonds, with no energies: 2 s on 4 vCPUs (AMD EPYC).", "r²SCAN+rVV10 search for saddles and their ends in our DFT code, with the learned potential PET-MAD choosing the steps (119 atoms): 926 s on 16 vCPUs (AMD EPYC).", "rev-vdW-DF2 single point in our DFT code, with a search for lower electronic states, 2 runs (115 to 117 atoms): 42 to 46 s each on 16 vCPUs (AMD EPYC).", "RPBE single point in our DFT code, with a search for lower electronic states, 2 runs (115 to 117 atoms): 37 to 47 s each on 16 vCPUs (AMD EPYC).", "HSE06-D3(BJ) single point in our DFT code, with a search for lower electronic states, 2 runs (115 to 117 atoms): 13 to 21 s each on one H200.", "ωB97M-V single point in our DFT code, with a search for lower electronic states, 2 runs (115 to 117 atoms): 36 to 43 s each on one H200.", "rev-vdW-DF2 single point of a molecule in our DFT code, with a search for lower electronic states, 2 runs (2 to 4 atoms): 10 to 37 s each on 8 vCPUs (AMD EPYC, Intel Xeon).", "RPBE single point of a molecule in our DFT code, with a search for lower electronic states, 2 runs (2 to 4 atoms): 6 to 10 s each on 8 vCPUs (AMD EPYC, Intel Xeon).", "HSE06-D3(BJ) single point of a molecule in our DFT code, with a search for lower electronic states, 2 runs (2 to 4 atoms): 11 to 18 s each on 8 vCPUs (AMD EPYC, Intel Xeon).", "ωB97M-V single point of a molecule in our DFT code, with a search for lower electronic states, 2 runs (2 to 4 atoms): 31 to 32 s each on 8 vCPUs (AMD EPYC).", "rev-vdW-DF2 single points on 4 structures in our DFT code, with a search for lower electronic states (119 atoms): 173 s on 16 vCPUs (AMD EPYC).", "RPBE single points on 4 structures in our DFT code, with a search for lower electronic states (119 atoms): 133 s on 16 vCPUs (AMD EPYC).", "HSE06-D3(BJ) single points on 4 structures in our DFT code, with a search for lower electronic states (119 atoms): 49 s on one H200.", "ωB97M-V single points on 4 structures in our DFT code, with a search for lower electronic states (119 atoms): 143 s on one H200.", "r²SCAN+rVV10 force constants by finite differences in our DFT code, 5 runs (115 to 119 atoms): 445 to 4,632 s each on 16 vCPUs (AMD EPYC, Intel Xeon).", "r²SCAN+rVV10 force constants by finite differences in our DFT code, 2 runs (2 to 4 atoms): 32 to 44 s each on 8 vCPUs (AMD EPYC, Intel Xeon)."]}